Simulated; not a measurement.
{"film": "amorphous InGaZnO₄ of low density (4.75 g/cm³)", "defect": "one added H", "method": "Plane-wave PAW DFT in VASP 6.6.1, with the potentials In_d, Ga_d_GW, Zn, O and H, at 450 eV, in a periodic amorphous cell of about 72 metal atoms, made self-consistent at the one k-point (¼, ¼, ¼). Each run begins with a rough one in PBEsol, which in a charged cell gives a BRMIX warning, as it starts from neutral atoms. Every run is a single point at a structure that r²SCAN relaxed in our DFT code, in a cell that a learned potential had quenched. A defect's structure is a minimum from a search about one site. It needn't be the lowest there, nor its charge the stable one. The cell has one defect for about 100 O, and a uniform background cancels any charge. Its O are matched to the perfect film's by the least movement, which also names any vacant site, and a distance from the defect is from the nearest of that site and its H. r²SCAN and LAK are meta-GGAs, and HSE06 is a screened hybrid. A shift is a core electron's binding energy, as XPS sees it, less its element's mean in the perfect cell. An initial-state shift has no hole, and is that of the depth of r²SCAN's 1s level, for the metals too. A shift with the hole comes from the cost in total energy of taking an electron from one atom's O 1s, In 3d, Ga 2p or Zn 2p shell and out of the cell, while the valence electrons relax, without spin, and the atoms and the other core electrons are held. That cost less the 1s level's depth is set against its mean over eight O, or two atoms of that metal, drawn at random from the perfect cell, and the difference is added to the initial-state shift. A defect's cell is aligned with the perfect one on the levels of the half of the atoms that lie furthest from the defect. The atoms described are any hydroxyl's O, the nearest metal to any H on metal and, where electrons are trapped, the nearby metal or pair of metals whose spheres gain most s electrons in r²SCAN. Beside an H, those must also match the metals that hold the electrons in our DFT code. If that leaves no O or no metal, the most changed one is added, which is that within 4 Å whose 1s level the defect moves most, up or down. In, Ga and Zn count as bonded to O within 2.65, 2.35 and 2.5 Å, and to H within 2.45, 2.2 and 2.25, and H to O within 1.3.", "film's_making": "The film is modelled by 8 cubic, periodic and stoichiometric cells of 168 atoms, with no surface and no hydrogen of their own. A learned potential cooled each from a melt, at 10 K/ps from 1,900 to 700 K, in a swollen box that it then released, which left it less dense, with wider voids. r²SCAN relaxed the cells to zero pressure, though a cube keeps a shear stress of about 1 GPa, and aged them: it put a vacancy (neutral, and +2) or a proton at each O, or a hydride beside each metal atom, relaxed, undid that and relaxed again, and kept any form that was over 0.04 eV lower with no O–O or metal–metal bond. A wider search can still find lower ones. A sputtered or ALD film isn't made so, and its structure may differ.", "known_errors": "An initial-state shift can have the wrong sign beside a defect: in our first 450 or so defects, r²SCAN's hole added 0.4 to 1.0 eV at a hydroxyl, and took 0.3 to 1.0 eV from a metal with trapped electrons, 0.2 ± 0.1 from a hydride's metal and 0.1 ± 0.2 from an O beside a vacancy. Beside a charged defect that was alone, with no free carriers, the shifts would be roughly 0.2 eV higher for each positive charge and lower for each negative one, which can be 100% of them, and that isn't added. The few drawn atoms leave the zero of the shifts with a hole unsure by about 0.04 eV, or 8% of a shift of 0.5 eV. In five defects' cells, a cutoff of 600 eV or four k-points moved r²SCAN's shifts by at most 0.01 eV, or 2% of their mean size. Between gases, such shifts were within about 5% of those of PySCF with all electrons, though each metal had only two or three gases. No larger cell was tried, and no second code has repeated a film.", "lab_check": "Against hydroxyls' measured O 1s shifts in eight crystalline hydroxides and oxyhydroxides, r²SCAN's were 14% (0.16 eV) off on average, mostly too small, which passes our bar of 25%. LAK's and HSE06's were 12% off. In amorphous InGaZnO₄, ZnGa₂O₄ and ZnAl₂O₄, seven separations of O 1s from a metal's line, less the same in that metal's own oxide, were 92% (0.23 eV) off in r²SCAN, which misses that bar, though the sources themselves scatter by 0.1 to 0.3 eV. The shifts of metal–metal bonds in GaSe and InSe had the right sign and were 33% too small, but are too few for a test. No shift at a vacancy or a hydride was checked.", "series": "XPS shifts: added H atoms in amorphous InGaZnO₄ of low density (4.75 g/cm³)", "cell": {"name": "cell 4, site 97", "atoms_with_no_defect": "In24 Ga24 Zn24 O96", "side_Å": 13.71, "film's_density_g/cm³": 4.75}, "charge": "−1", "hydrogen_is": "a hydroxyl", "atoms_within_4_Å_of_the_defect_or_described_below,_by_their_numbers_in_this_cell,_xyz_in_Å": "H 168: 0.00 0.00 0.00; O 97: 0.76 -0.59 -0.10; O 76: -1.60 -1.69 -0.04; Zn 55: 0.18 -2.47 0.80; Zn 71: 2.16 -0.55 1.36; In 13: 1.03 -0.75 -2.38; O 141: -2.10 0.85 1.57; Ga 42: -2.05 -1.00 1.58; O 144: -1.42 2.09 -1.36; Ga 29: -2.62 1.73 0.00; O 146: -0.60 -1.72 2.57; O 94: -0.74 -0.26 -3.19; Zn 60: -2.29 0.64 -2.57; O 89: 3.42 0.67 0.60; O 132: 2.15 -2.56 1.22; O 137: -3.45 0.41 -1.02; In 18: 3.47 -0.20 -1.33; O 138: 2.12 -0.54 3.25", "about_this_form": ["Its H is bonded as at charge +1, and metals nearby trap the two further electrons. Except in Ga-rich films with no In, such forms nearly always lie over their site's form at +1 in HSE06, even with the Fermi level at the conduction edge."], "atoms": [{"line": "O 1s of atom 97", "is": "a hydroxyl's O", "neighbours_(and_how_many_O_each_metal_has)": "Zn at 2.02 Å (4 O), Zn at 2.16 Å (5 O), In at 2.31 Å (3 O); H at 0.966 Å", "from_the_defect_Å": 0.97, "in_the_perfect_film": "Zn at 2.06 Å (4 O), In at 2.07 Å (4 O), In at 2.09 Å (5 O)", "moved_from_there_Å": 0.9, "initial-state_shift_in_r²SCAN_eV": 0.61, "of_which_the_change_from_the_perfect_film_eV": 0.62, "shift_with_the_hole_eV": {"r²SCAN": 1.12, "LAK": 1.23, "HSE06": 1.09}}, {"line": "In 3d of atom 13", "is": "a metal with a share of the trapped electrons", "neighbours": "O at 2.01, 2.19 and 2.31 Å; nearest metal In at 2.72 Å", "from_the_defect_Å": 2.7, "in_the_perfect_film": "O at 1.99, 2.09, 2.15, 2.21 and 2.37 Å; nearest metal Ga at 3.12 Å", "moved_from_there_Å": 1.42, "s_electrons_gained_in_r²SCAN": 0.15, "initial-state_shift_in_r²SCAN_eV": 0.46, "of_which_the_change_from_the_perfect_film_eV": 0.36, "shift_with_the_hole_eV": {"r²SCAN": -0.01, "LAK": 0.0, "HSE06": -0.04}}, {"line": "In 3d of atom 18", "is": "a metal with a share of the trapped electrons", "neighbours": "O at 2.03, 2.11 and 2.18 Å; nearest metal In at 2.72 Å", "from_the_defect_Å": 3.72, "in_the_perfect_film": "O at 2.02, 2.07, 2.08 and 2.10 Å; nearest metal Zn at 2.78 Å", "moved_from_there_Å": 0.27, "s_electrons_gained_in_r²SCAN": 0.11, "initial-state_shift_in_r²SCAN_eV": 0.22, "of_which_the_change_from_the_perfect_film_eV": -0.1, "shift_with_the_hole_eV": {"r²SCAN": -0.22, "LAK": -0.23, "HSE06": -0.25}}], "other_atoms_within_4_Å": {"columns": "the atom (and its neighbours), its distance from the defect in Å, its initial-state shift in r²SCAN, and the change in that from the perfect film, in eV", "rows": ["O 76 (Ga2Zn, was InGa2Zn) 2.33 -0.46 -1.11", "Zn 55 (5 O, was 4 O) 2.60 -0.12 -0.77", "Zn 71 (4 O) 2.61 -0.16 -0.27", "O 141 (InGa2) 2.76 0.47 -0.07", "Ga 42 (4 O) 2.78 0.03 -0.40", "O 144 (Ga2Zn) 2.88 -0.21 0.07", "Ga 29 (4 O) 3.14 -0.11 -0.01", "O 146 (Ga2Zn) 3.14 0.15 -0.38", "O 94 (InZn2) 3.29 -0.36 0.08", "Zn 60 (4 O) 3.50 -0.44 0.09", "O 89 (InGaZn) 3.53 -0.13 0.15", "O 132 (Zn4) 3.56 -0.27 -0.17", "O 137 (Ga2Zn) 3.62 -0.30 -0.12", "O 138 (GaZn2) 3.91 -0.34 -0.02"]}, "initial-state_shifts_in_r²SCAN_of_the_cell's_95_O_other_than_a_hydroxyl's": {"mean_change_from_the_perfect_film_of_the_9_within_4_Å_eV": -0.18, "greatest_eV": {"here": 0.92, "at_the_same_sites_in_the_perfect_film": 0.94}, "number_over_+0.8_eV": {"here": 3, "at_the_same_sites_in_the_perfect_film": 2}}, "rough_addition_to_the_shifts_beside_the_defect_if_it_were_alone,_with_no_background_or_free_carriers,_as_a_point_charge_in_the_film's_calculated_static_permittivity_eV": -0.31, "mean_seconds_for_one_hole_on_16_vCPUs,_with_the_last_two_starting_from_r²SCAN's_orbitals": {"the start in PBEsol": 336, "r²SCAN": 517, "LAK": 602, "HSE06": 3036}, "run_times": ["r²SCAN ground state, with core levels and field gradients, in VASP, 2 runs (168 to 169 atoms): 566 to 719 s each on 16 vCPUs (Intel Xeon).", "single points with a core hole in r²SCAN, then LAK, then HSE06, in VASP, 3 runs (169 atoms): 3,511 to 5,141 s each on 16 vCPUs (AMD EPYC, Intel Xeon).", "LAK ground state, with core levels and field gradients, in VASP (169 atoms): 1,181 s on 16 vCPUs (AMD EPYC).", "HSE06 ground state, with core levels and field gradients, in VASP (169 atoms): 3,968 s on 16 vCPUs (AMD EPYC)."]}